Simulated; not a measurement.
{"formula": "RbNaPaBr6", "space_group": "P-31c", "property": "magnetic ordering temperature, exchange couplings and magnons", "method": {"name": "r²SCAN+rVV10 fit to collinear orders' energies, with a classical Monte Carlo", "program": "The DFT code and UppASD 6.0.2", "known_error": "Our tests had too few crystals with such spins to give its error."}, "notes": ["These values belong to the calculated collinear order, which may well not be the real one, and another order would have others.", "The couplings are from the energies of collinear orders, with the relaxed crystal held. 9 runs were made, in cells of up to 36 atoms. The k-meshes have 9 to 18 points.", "The remaining notes are on the crystal's structure and ground state.", "Few compounds of Pa have been made, so a missing competing phase is likelier than usual.", "A partly filled 5f shell has several states in r²SCAN, and a calculation can end in one that is up to 0.1 eV per atom above the lowest, with another gap and another ranking of the magnetic orders.", "r²SCAN puts the filled 5f levels of protactinium too high and the empty ones too low, so the real gap may be much wider than r²SCAN's, as it was by 1.5 to 2 eV in our tests of three dioxides.", "With spin–orbit coupling a gap in r²SCAN+rVV10 is usually too narrow, so it needn't be nearer the real one than the gap without.", "r²SCAN+rVV10 can choose the wrong magnetic order, or give one to a crystal that really has none."], "caution": "Some of these results are doubtful; see the notes after them.", "values": {"curie_temperature_K": null}, "structure": {"cell": {"a": 7.472, "c": 14.128}, "sites": [["Rb", "2b", 0, 0, 0], ["Na", "2c", "1/3", "2/3", 0.25], ["Pa", "2d", "2/3", "1/3", 0.25], ["Br", "12i", 0.0131, 0.378, 0.6343]], "relaxed_in": "r²SCAN+rVV10", "starting_structure": "a calculated one from the Alexandria database"}, "ground_state": {"method": "r²SCAN+rVV10", "program": "dft", "energy_above_hull_meV_per_atom": 25, "magnetic_order": "ferromagnetic", "kind_of_order_is_decided_in_this_method": false}, "notes_on_the_results": {"notes": ["The fit is too poor for any of the figures below to be given as a value. Such a misfit comes from couplings of more than two spins, from orbitals that are filled differently in different orders, or from longer couplings than could be fitted.", "They are fitted to E = −Σ J e·e over pairs of unit vectors, so a positive J favours parallel spins. There are 2 couplings, out to 8.3 Å, which take in those of longer bonds. The fit misses the energies by 0.00 meV per spin, where those energies span 0.02 meV per spin. The spins are Pa 1.0 μB, by the orders' net moments. Spin–orbit coupling is left out, and the functional describes the f moments of Pa badly, so what follows may be far from the truth.", "No coupling reaches 0.01 meV, so its spins are as good as free, and there are no values.", "The remaining notes are on the crystal's structure and ground state.", "The ground state's moments on protactinium are the spins alone, without the orbital moments that spin–orbit coupling brings. The real moments on protactinium, and their order, may be quite different, or they may vanish.", "The magnetic order is undecided, since the lowest states are too close to rank with confidence. The spins lie 7.5 Å or more apart and hardly couple, so they would be paramagnetic at all but the lowest temperatures."]}, "run_times": {"this_property": ["r²SCAN+rVV10 single point, 2 runs (18 atoms, 18 k-points, spin-polarised): 32 to 59 s each on 4 vCPUs (Intel Xeon).", "r²SCAN+rVV10 single point, 7 runs (36 atoms, spin-polarised): from 12 s to 35 s (both of those: 12 k-points) on 16 vCPUs, summing to 2.4 min.", "Together these used 44 vCPU-minutes."]}}